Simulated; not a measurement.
{"formula": "Ti3O2", "space_group": "R-3c", "property": "surface energy and work function", "of": {"face": "(1 0 -1 1)", "termination": "Ti, with O at 0.35 Å, Ti at 0.72 Å and O at 1.09 Å beneath it as cut"}, "method": {"name": "r²SCAN on a slab", "program": "dft", "known_error": "In our r²SCAN tests, work functions were 0.2 eV too low on average and up to 0.7 (37 faces of 16 crystals), and five elements' mean surface energies within 21% of measurement; compounds' are untested."}, "notes": ["The surface stress is rough: in our test on one face of a metal, it went from 0.8 to 1.9 N/m with the mesh and the thickness.", "The cut breaks 49.5 Ti–Ti (2.92 to 3.00 Å) and 22.8 Ti–O (2.07 to 2.13 Å) bonds per nm², for the two new faces together.", "The slab is bare and stoichiometric. A learned potential (PET-OMat) chose its cut and starting positions, from which r²SCAN relaxed it. A reconstruction may have been missed, and no other thickness was tried."], "structure": {"cell": {"a": 5.093, "c": 14.827}, "sites": [["Ti", "18e", 0.3306, 0, 0.25], ["O", "12c", 0, 0, 0.1625]], "relaxed_in": "r²SCAN", "starting_structure": "a calculated one from the Materials Project", "slab": {"atoms": 30, "thickness_A": 12.7, "surface_cell": {"a": 5.09, "b": 5.75, "gamma": 116.3}}}, "values": {"surface_energy_J_per_m2": 1.89, "work_function_eV": 2.87, "tensile_surface_stress_averaged_over_directions_N_per_m": 0.9, "outer_atoms_move_out_from_slab_middle_A": {"Ti": -0.21}}, "ground_state": {"method": "r²SCAN", "program": "dft", "energy_above_hull_meV_per_atom": 55, "magnetic_order": "none"}, "run_times": {"this_property": ["The learned potential PET-OMat, first guess at the structure, which DFT may not use (10 atoms): 8 s on 4 vCPUs (AMD EPYC).", "The learned potential PET-OMat, screening and relaxations of candidate slabs, 4 runs (at most 112 atoms): from 30 s (1 face) to 3.2 min (13 faces) on 16 vCPUs, summing to 5.5 min.", "r²SCAN relaxation in a fixed cell, 3 runs (cell with vacuum): from 10 s (30 atoms, 64 k-points, 4 steps) to 45 s (70 atoms, 24 k-points, 6 steps) on 16 vCPUs (AMD EPYC), summing to 81 s.", "r²SCAN single point, 5 runs: from 14 s (30 atoms, 121 k-points, cell with vacuum) to 71 s (10 atoms, 1,980 k-points) on 16 vCPUs, summing to 3.5 min.", "r²SCAN single point (10 atoms, 1,760 k-points): 2.8 min on 4 vCPUs (Intel Xeon Platinum 8375C).", "Together these used 2.9 vCPU-hours.", "These runs were for 3 cuts of its faces together."]}}